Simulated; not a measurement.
{"formula": "CaBi2RuO6", "space_group": "C2", "property": "piezoelectric response", "method": {"name": "r²SCAN, from the Berry phases and stresses of strained cells, the Born charges and the vibrations at Γ, at 0 K, with those charges from Berry phases, and with the electronic permittivity in HSE06, in its magnetic order and averaged over that order's domains", "program": "dft", "known_error": "In our tests of r²SCAN on three crystals like wurtzite, d₃₃ was 2 to 20% from the measured one, and a soft crystal's coefficients, or those whose electrons' and atoms' parts largely cancel, can be much further off; none of those tests was on a magnet."}, "notes": ["Perturbation theory here doesn't take r²SCAN with spin, so the electronic permittivity, on which k² and g rest in part, is HSE06's. In our tests HSE06's electronic permittivity was 5% below the measured one in MnO, and 7 to 25% below PBEsol+U's in four oxides.", "The coefficients are the independent ones of one structural domain, in Voigt's notation, with x along a and y in the plane of a and b. e is for a held strain, and d for a free crystal. Both change sign in the inverted crystal.", "The values leave out spin–orbit coupling.", "The remaining notes are on the crystal's structure and ground state.", "The magnetic orders were compared without spin–orbit coupling, which is strong on Ru, and can change which is lowest.", "r²SCAN can choose the wrong magnetic order, or give one to a crystal that really has none."], "caution": "Some of these results are doubtful; see the notes after them.", "structure": {"cell": {"a": 9.793, "b": 5.651, "c": 6.013, "beta": 122.76}, "sites": [["Ca", "2a", 0, 0, 0], ["Bi", "4c", 0.2404, 0.0406, 0.6971], ["Ru", "2b", 0, 0.4852, 0.5], ["O", "4c", 0.0726, 0.7205, 0.3312], ["O", "4c", 0.082, 0.2517, 0.3394], ["O", "4c", 0.2183, 0.4445, 0.8124]], "relaxed_in": "r²SCAN", "starting_structure": "a calculated one from the Alexandria database"}, "values": {"largest_longitudinal_e_C_per_m2": 7.89, "largest_longitudinal_d_pC_per_N": null, "largest_shear_d_pC_per_N": null, "size_of_hydrostatic_d_pC_per_N": 109, "largest_longitudinal_g_mV_m_per_N": null, "largest_thickness_coupling_k2_percent": 57.0, "largest_shear_thickness_coupling_k2_percent": null, "largest_clamped_film_e31f_C_per_m2": 8.55, "largest_harvesting_figure_GPa": 90.2, "e_C_per_m2": {"e14": -2.62, "e16": -2.56, "e21": 2.74, "e22": 7.89, "e23": 3.4, "e25": -1.25, "e34": 2.33, "e36": 1.48}, "d_pC_per_N": null, "elastic_constants_GPa": {"C11": 181, "C12": 28.2, "C13": 36.2, "C22": 78.5, "C23": 33.8, "C33": 110, "C44": 35.5, "C55": 37.1, "C66": 23.1, "C15": 20.3, "C25": 5.7, "C35": 9.3, "C46": -27.5}}, "ground_state": {"method": "r²SCAN", "program": "dft", "energy_above_hull_meV_per_atom": 70, "magnetic_order": "antiferromagnetic"}, "notes_on_the_results": {"notes": ["Strain coefficients, for a free crystal, as calculated but too unsure to count: d₁₄ = −2036, d₁₆ = −2533, d₂₁ = 4.7, d₂₂ = 102, d₂₃ = 2.6, d₂₅ = −52.6, d₃₄ = 1472 and d₃₆ = 1816 pC/N.", "The longitudinal e is largest in size along b, at +7.89 C/m². Of that, −0.28 comes from the electrons with the atoms held, and +8.17 from the atoms' shifts, to which the vibration at 69 cm⁻¹ (65% Bi, 22% O and 12% Ru, by kinetic energy) gives +5.26.", "A plate's most nearly longitudinal thickness vibration has a coupling k² of up to 57.0%, with the plate's normal along b. Along it, the static permittivity with the cell held is 67.7, and the stiffness against stretching is 79 GPa. A shear thickness vibration's k² is too unsure to count as a result, since a small error in the forces would change it by more than a quarter.", "In a film that its substrate holds in the plane, the transverse coefficient e₃₁,f, which is the charge on its faces for a stretch in the plane, is up to 8.55 C/m² in size, with the film's normal along (x, y, z) = (0.89, 0.10, 0.45). With that normal, e₃₁,f is +8.55 C/m² for a stretch along (x, y, z) = (0.21, 0.78, −0.58), against −3.11 for one across that. Of the +8.55, +0.12 comes from the electrons with the atoms held, and +8.43 from the atoms' shifts, which follow the vibration at 41 cm⁻¹ (74% Bi, 13% O and 12% Ru, by kinetic energy). The harvesting figure e₃₁,f²/ε is up to 90.2 GPa, with the normal along (x, y, z) = (0.92, 0.33, 0.21), where e₃₁,f is 7.15 C/m² in size and the film's relative permittivity is 64.0.", "The strain coefficients d are too unsure to count one by one, since together they would change by more than a quarter with C₁₁, C₂₂, … C₆₆ each 1 GPa stiffer and the vibrations stiffer by their likely error. Most of that change comes from the vibrations, the lowest of which is at 41 cm⁻¹. So stiffened, the largest longitudinal d would be 117 pC/N, a plate's largest voltage coefficient g would be 105 mV m/N and the largest shear coefficient would be 532 pC/N. The hydrostatic coefficient, which is the polarisation that an equal pressure on all sides gives, is less sensitive, and is 109 pC/N in size. The least principal strain coefficient for a field along the polar axis is too unsure to count as a result, since a small error in the forces would change it by more than a quarter.", "Those oversensitive figures came out as follows: the shear k² 86.7%, the largest longitudinal d 956.0 pC/N, a plate's largest g 275.8 mV m/N, the largest shear coefficient 3931.4 pC/N and the least principal strain coefficient −22.7 pC/N.", "For comparison, the crystal was relaxed again and calculated wholly in PBEsol, with a U of 3.5 eV on Ru. Its volume there is 2.8% smaller. Its gap on the k-mesh is then 0.99 eV. That gives a largest longitudinal e of 7.95 C/m² and d of 56.5 pC/N. That relaxation, and any run in PBEsol with phonons or Berry phases, count in this record's times, but not in its values.", "The remaining notes are on the crystal's structure and ground state.", "The crystal's relaxation began in space group R3 with 10 atoms in the primitive cell, and didn't keep that symmetry.", "Without a U, the gap in r²SCAN of a compound with moments on an open d shell can be several times too narrow."]}, "run_times": {"this_property": ["r²SCAN finite-difference Γ-point phonons with their ground state, 2 runs (20 atoms, spin-polarised): 34 min (96 k-points) and 34 min (360 k-points) on 16 vCPUs.", "r²SCAN single point with Berry-phase polarisation, 74 runs (20 atoms, spin-polarised): from 24 s to 2.2 min (both of those: 196 k-points) on 16 vCPUs, summing to 88 min.", "HSE06 single point (20 atoms, 32 k-points, spin-polarised): 82 s on 16 vCPUs (Intel Xeon).", "HSE06 DFPT permittivity and Born charges with their ground state (20 atoms, 32 k-points, spin-polarised): 68 min on 32 vCPUs (Intel Xeon).", "PBEsol+U single point, 4 runs (20 atoms, spin-polarised): from 15 s (24 k-points, light settings) to 34 s (32 k-points) on 4 vCPUs (Intel Xeon), summing to 84 s.", "PBEsol+U search for the lowest filling of the orbitals, 2 runs (20 atoms, 12 k-points, spin-polarised, light settings): 21 to 22 s each on 4 vCPUs.", "PBEsol+U relaxation, 3 runs (20 atoms, spin-polarised): from 24 s (32 k-points, 10 steps) to 67 s (168 k-points, 2 steps) on 16 vCPUs, summing to 2.0 min.", "PBEsol+U single point with band energies, 2 runs (20 atoms, 168 k-points, spin-polarised): 68 s (bands at 52 k-points) and 1.9 min (bands at 276 k-points) on 16 vCPUs (Intel Xeon).", "PBEsol+U DFPT Γ-point phonons, permittivity and Born charges with their ground state (20 atoms, 96 k-points, further k-points of its own for the field's response, spin-polarised): 10 min on 16 vCPUs (Intel Xeon).", "PBEsol+U DFPT Γ-point phonons with their ground state (20 atoms, 360 k-points, spin-polarised): 9.2 min on 16 vCPUs (AMD EPYC).", "PBEsol+U single point with Berry-phase polarisation, 13 runs (20 atoms, 144 k-points, spin-polarised): 14 to 51 s each on 16 vCPUs, summing to 6.7 min.", "Together these used 87 vCPU-hours."]}}